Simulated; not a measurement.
{"formula": "K2Ni(H2P2O7)2·2H2O", "space_group": "P-1", "property": "surface energy and band edges", "of": {"face": "(0 0 1)", "termination": "O, with H at 0.10 Å, O at 0.20 Å and HO at 0.63 Å beneath it as cut"}, "method": {"name": "r²SCAN+U (U = 2.4 eV on Ni) on a slab, with HSE06 for the band edges that are marked so", "program": "dft", "known_error": "Magnets with a gap are untested, and on ten faces of other crystals ionisation energies were on average 0.8 eV too low in r²SCAN and 0.4 eV off in HSE06, and up to 1.7 and 1.1 too low. No slab in those tests had a U."}, "notes": ["The slab was started in the crystal's magnetic order, and no other was tried at the face.", "The moments are sizes, for each element's outermost atoms, however deep those lie. Each is within a sphere whose radius is about 0.4 of its atom's shortest bond, so a change in that bond at the face changes the value by that alone.", "The cut breaks 8.0 K–O (2.76 to 3.40 Å) bonds per nm², besides 4.0 H···O (1.74 Å) hydrogen bonds, for the two new faces together.", "With a U, the d or f electrons at a face may have several states, and no other was sought.", "The slab is bare and stoichiometric. A learned potential (PET-OMat) chose its cut and starting positions, from which r²SCAN+U relaxed it, with its middle held. A reconstruction may have been missed.", "The remaining notes are on the crystal's structure and ground state.", "In our tests on oxides of divalent Mn or Ni, the gap in r²SCAN with a U was mostly too narrow, by up to 1.8 eV.", "r²SCAN+U can choose the wrong magnetic order, or give one to a crystal that really has none."], "caution": "The crystal's structure or ground state is in some doubt; see the notes after the results.", "structure": {"cell": {"a": 6.833, "b": 7.327, "c": 7.521, "alpha": 80.52, "beta": 72.33, "gamma": 83.08}, "sites": [["K", "2i", 0.3889, 0.7633, 0.201], ["Ni", "1a", 0, 0, 0], ["H", "2i", 0.114, 0.3113, 0.7875], ["H", "2i", 0.1276, 0.1712, 0.6461], ["H", "2i", 0.2509, 0.4536, 0.0328], ["H", "2i", 0.4449, 0.2249, 0.4276], ["P", "2i", 0.1761, 0.2231, 0.2553], ["P", "2i", 0.252, 0.6884, 0.7402], ["O", "2i", 0.0485, 0.2062, 0.7699], ["O", "2i", 0.0655, 0.7339, 0.6463], ["O", "2i", 0.2046, 0.1052, 0.1023], ["O", "2i", 0.244, 0.8278, 0.8682], ["O", "2i", 0.243, 0.4887, 0.8326], ["O", "2i", 0.2631, 0.1411, 0.4143], ["O", "2i", 0.266, 0.4158, 0.1661], ["O", "2i", 0.4374, 0.71, 0.5581]], "relaxed_in": "r²SCAN+U (U = 2.4 eV on Ni)", "starting_structure": "a measured one from the Crystallography Open Database", "slab": {"atoms": 93, "thickness_A": 21.3, "surface_cell": {"a": 6.83, "b": 7.33, "gamma": 83.1}}}, "values": {"surface_energy_J_per_m2": 0.19, "ionisation_energy_eV": 7.54, "electron_affinity_eV": 2.44, "ionisation_energy_hse06_eV": 8.2, "electron_affinity_hse06_eV": 1.92, "gap_at_face_eV": 5.1, "tensile_surface_stress_averaged_over_directions_N_per_m": 0.4, "outer_atoms_move_out_from_slab_middle_A": {"O": -0.02}, "moment_within_spheres_of_topmost_atoms_μB": {"Ni": 1.74}, "their_moment_within_spheres_in_the_crystal_μB": {"Ni": 1.75}}, "ground_state": {"method": "r²SCAN+U", "program": "dft", "energy_above_hull_meV_per_atom": 0, "magnetic_order": "ferromagnetic", "kind_of_order_is_decided_in_this_method": false}, "notes_on_the_results": {"notes": ["The remaining notes are on the crystal's structure and ground state.", "The magnetic order is undecided, since the lowest states are too close to rank with confidence."]}, "run_times": {"this_property": ["The learned potential PET-OMat, first guess at the structure, which DFT may not use (31 atoms): 16 s on 4 vCPUs (AMD EPYC).", "The learned potential PET-OMat, screening and relaxations of candidate slabs, 4 runs: from 2.3 min (at most 96 atoms, 1 face) to 13 min (at most 96 atoms, 13 faces) on 16 vCPUs (Intel Xeon), summing to 24 min.", "r²SCAN+U relaxation in a fixed cell, 5 runs (9 k-points, spin-polarised, cell with vacuum): from 84 s (62 atoms, 10 steps) to 2.4 min (62 atoms, 17 steps) on 16 vCPUs (AMD EPYC), summing to 9.3 min.", "r²SCAN+U single point, 10 runs (spin-polarised): from 12 s (31 atoms, 36 k-points) to 59 s (93 atoms, 9 k-points, cell with vacuum) on 16 vCPUs (AMD EPYC), summing to 5.0 min.", "r²SCAN+U single point with band energies, 3 runs (spin-polarised): from 10 s (31 atoms, 3×3×3 k-mesh, bands at 1 k-point) to 2.1 min (93 atoms, 9 k-points, bands at 20 k-points, cell with vacuum) on 16 vCPUs (AMD EPYC), summing to 4.1 min.", "HSE06 single point with band energies (31 atoms, 3×3×3 k-mesh, bands at 6 k-points, spin-polarised): 77 s on 16 vCPUs (AMD EPYC).", "HSE06 single point, 2 runs (62 atoms, 4 k-points, spin-polarised, cell with vacuum): 1.8 to 1.9 min each on 16 vCPUs (AMD EPYC).", "Together these used 13 vCPU-hours.", "These runs were for 3 cuts of its faces together."]}}